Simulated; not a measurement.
{"formula": "InP", "space_group": "P6_3mc", "property": "point defect", "of": {"defect": "S on P's site"}, "method": {"name": "HSE06 supercell at one k-point, with the atoms held where r²SCAN+rVV10 left them after a search in PBEsol, and corrected for its size", "program": "VASP 6.6.1, with our DFT code for the band gap and the permittivities, and pydefect 0.10.1 for the correction", "known_error": "Twenty donors' levels were 0.13 eV from measured ones on average, but the eight deeper than 0.1 eV were 0.3 off and the worst 1.2."}, "notes": ["Charges from +1 to −3 were calculated, in a supercell of 48 atoms whose images lie 10.8 Å apart. There, at one mean-value k-point, away from Γ, VASP relaxed 18 defect structures with PBEsol, and then, with r²SCAN+rVV10, the best at each charge that the defect held. A relaxation stops, often at its first step in the second functional, once it is predicted to gain under 4 meV more in the first or 8 meV in the second, and that gain is counted. One that runs out of steps may have up to 50 meV left. The size correction (after Kumagai and Oba) uses a static permittivity of 11.8 to 12.5 by axis.", "Only the nearest neighbours are listed, so longer bonds may be left out.", "A shallow level's depth isn't the hybrid's own, since the model takes its mass and permittivity from the study in r²SCAN.", "The remaining notes are on the crystal's structure and ground state.", "The gap in r²SCAN+rVV10 is typically 20 to 30% too narrow, by our tests."], "caution": "Some of these results are doubtful; see the notes after them.", "values": {"host_band_gap_eV": 1.48, "stable_charges": [1, 0], "transition_levels": [{"charges": "+1/0", "above_valence_band_eV": 1.48, "below_conduction_band_eV": 0.0, "kind": "shallow donor"}]}, "measured": ["Measured on InP (F-43m): defect level below the conduction band 7 meV (for S, donor).", "Measured on InP (F-43m): defect level below the conduction band 7 meV, or 0.007 eV (for S, donor)."], "structure": {"cell": {"a": 4.155, "c": 6.82}, "sites": [["In", "2b", "1/3", "2/3", 0], ["P", "2b", "1/3", "2/3", 0.3745]], "relaxed_in": "r²SCAN+rVV10", "starting_structure": "a calculated one from the Open Quantum Materials Database"}, "ground_state": {"method": "r²SCAN+rVV10", "program": "our DFT code", "energy_above_hull_meV_per_atom": 0, "magnetic_order": "none"}, "notes_on_the_results": {"notes": ["VASP then ran HSE06 on two of the defect's structures and on the perfect cell, with the atoms held. Those are the states that were stable in r²SCAN or might become so, and the hybrid hasn't tested any other charge. The valence-band top is the perfect cell's highest level, moved by r²SCAN's step from its k-point to the true top, and the gap of 1.5 eV is HSE06's by our DFT code.", "As the Fermi level rises through the gap, the defect's charge goes from +1 to 0. (+1/0) is shallow: no deeper state of its electron was found, and a hydrogen-like model with a calculated band mass of 0.1 free-electron masses binds it by under 0.01 eV. No negative state was found to be stable in the gap.", "Counting from the valence-band top, the study from r²SCAN+rVV10's energies, in the same gap, has (+1/0) shallow, under 0.01 eV from the conduction-band bottom by a hydrogen-like model.", "At a charge of +1, it has 4 In at 2.63 Å, where P had 4 In at 2.55 Å.", "Another form of this crystal is 5 meV per atom lower, so this one may be unstable to a distortion that this supercell can't hold."]}, "run_times": {"this_property": ["Our DFT code, r²SCAN single point, 2 runs (4 atoms): 5 s (144 k-points) and 6 s (486 k-points) on 4 vCPUs (AMD EPYC).", "Our DFT code, r²SCAN single point with band energies, 3 runs (4 atoms): from 6 s (245 k-points, bands at 4 k-points) to 9 s (144 k-points, bands at 3 k-points) on 4 vCPUs, summing to 23 s.", "Our DFT code, HSE06 single point (4 atoms, 196 k-points): 13 s on 16 vCPUs (AMD EPYC).", "Our DFT code, r²SCAN DFPT Γ-point phonons, permittivity and Born charges with their ground state (4 atoms, 320 k-points, 847-point k-mesh for the density and further k-points of its own for the field's response): 73 s on 4 vCPUs (AMD EPYC).", "pydefect, finite-size charge corrections, 20 runs: 1 to 3 s each on 4 vCPUs, summing to 37 s.", "Its runs, timed or not, include those on the perfect crystal, and the semilocal search for the defect's structures."]}}